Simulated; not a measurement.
{"formula": "Sr3Si4", "space_group": "Immm", "property": "plasma frequency and Fermi velocity", "method": {"name": "r²SCAN", "program": "The DFT code and BoltzTraP2 26.3.1", "known_error": "In our tests on 28 metals, its plasma frequencies missed the measured ones by 13% in the median and were mostly too high, most of all in the magnets Fe and FeSn, at 1.7 and 2.6 times the measured."}, "notes": ["BoltzTraP2 interpolated the bands from 507 irreducible k-points. The sums over the Fermi surface are at 300 K, without spin–orbit coupling. The plasma frequency is Drude's, unscreened. All electrons are taken to have one mean free path λ, which isn't calculated. Correlations that make electrons heavier are left out."], "structure": {"cell": {"a": 4.015, "b": 4.796, "c": 18.517}, "sites": [["Sr", "2a", 0, 0, 0], ["Sr", "4j", 0.5, 0, 0.1831], ["Si", "4i", 0, 0, 0.4347], ["Si", "4j", 0.5, 0, 0.3625]], "relaxed_in": "r²SCAN", "starting_structure": "a calculated one from the Alexandria database"}, "values": {"plasma_frequency_eV": 3.13, "rms_fermi_velocity_1e5_m_per_s": 4.36, "resistivity_times_mean_free_path_1e-16_ohm_m2": 23.8, "lowest_plasma_frequency_eV": 2.11, "highest_plasma_frequency_eV": 4.47, "resistivity_times_mean_free_path_along_best_axis_1e-16_ohm_m2": 13.0, "resistivity_times_mean_free_path_along_worst_axis_1e-16_ohm_m2": 42.1}, "ground_state": {"method": "r²SCAN", "program": "dft", "energy_above_hull_meV_per_atom": 14, "magnetic_order": "none"}, "notes_on_the_results": {"notes": ["The plasma frequency is 4.47 eV along a, 2.21 along c and 2.11 along b, with a root mean square of 3.13. On their own k-mesh, these sums have 0.50 states per eV and atom at the Fermi level.", "The resistivity times λ is 13.0 × 10⁻¹⁶ Ω m² along a, 39.8 along c and 42.1 along b, with a harmonic mean of 23.8."]}, "run_times": {"this_property": ["r²SCAN single point with band energies (7 atoms, 336 k-points, bands at 93 k-points): 16 s on 4 vCPUs (AMD EPYC).", "r²SCAN single point with band energies, 4 runs (7 atoms, 336 k-points): from 11 s (bands at 214 k-points) to 14 s (bands at 507 k-points) on 16 vCPUs (AMD EPYC), summing to 50 s.", "BoltzTraP2, band interpolation and Boltzmann transport, 3 runs (7 atoms, 4 bands): from 3 s (93 irreducible k-points) to 4 s (507 irreducible k-points) on 4 vCPUs (AMD EPYC), summing to 10 s.", "Together these used 15 vCPU-minutes."]}}